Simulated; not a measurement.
{"formula": "ZnGeAsP", "space_group": "Cc", "property": "second-order optical susceptibility", "method": {"name": "r²SCAN perturbation theory to third order, for the electrons at low frequency with the ions held", "program": "The DFT code, with our own scripts for the figures over directions", "known_error": "In our tests on CdTe, ZnGeP₂, GaAs and ZnO, whose gaps in r²SCAN are under 1.5 eV, the largest entries were 1.2, 1.2, 1.35 and 3.2 times those measured with infrared light (ZnO's by Zu et al., arXiv:2304.14532), and a smaller entry was far rougher."}, "notes": ["The response has local fields but no excitons, and keeps r²SCAN's own gap, which is about 1.2 eV on its k-mesh, though a mesh can miss the band edges.", "d is half of χ⁽²⁾, in Voigt's notation with x along a, y along b and z normal to both. Symmetry, and Kleinman's at low frequency, gives the entries that aren't listed, and all change sign in the inverted crystal.", "A powder's d is Kurtz and Perry's root mean square over orientations, which ignores phase matching. The largest d is a size, without its sign.", "The remaining notes are on the crystal's structure and ground state.", "The gap in r²SCAN is typically 20 to 30% too narrow, by our tests."], "structure": {"cell": {"a": 7.87, "b": 7.863, "c": 6.72, "beta": 125.5}, "sites": [["Zn", "4a", 0, 0.1345, 0], ["Ge", "4a", 0.0136, 0.3798, 0.5001], ["As", "4a", 0.1341, 0.1245, 0.7501], ["P", "4a", 0.1317, 0.3781, 0.2505]], "relaxed_in": "r²SCAN", "starting_structure": "a calculated one from the Open Quantum Materials Database"}, "values": {"powder_d_pm_per_V": 109, "largest_d_with_pump_and_harmonic_polarised_alike_pm_per_V": 163, "light_polarised_for_that_d": "at θ = 57° from z and φ = 180° from x", "d_pm_per_V": {"d32": 128, "d31": -127, "d11": 28.0, "d12": -3.96, "d33": 1.3, "d13": 0.68}, "refractive_indices_for_light_polarised": {"at θ = 70° from z and φ = 0° from x": 3.409, "along b": 3.424, "at θ = 20° from z and φ = 180° from x": 3.478}, "miller_ratio_pm_per_V": 0.086}, "ground_state": {"method": "r²SCAN", "program": "dft", "energy_above_hull_meV_per_atom": 3, "magnetic_order": "none"}, "notes_on_the_results": {"notes": ["Miller's ratio is the powder's d over the cube of the mean linear susceptibility. The run bounds its own numerical error at 0.26 pm/V in an entry of d."]}, "run_times": {"this_property": ["r²SCAN DFPT Raman tensors and χ⁽²⁾ with their ground state (8 atoms, 4×4×4 k-mesh, 800-point k-mesh for the density and further k-points of its own for the field's response): 8.3 min on 16 vCPUs (AMD EPYC)."]}}